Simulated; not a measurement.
{"formula": "Y2Ag3SnSe6", "space_group": "C2/m", "property": "orbital make-up of the electronic states", "method": {"name": "r²SCAN, with Löwdin's projections of the states", "program": "our DFT code", "known_error": "In our tests on 61 crystals, our DFT code and VASP agreed within 0.05 eV on a centre and 1 point on a share nine times in ten, but another choice of orbitals often changes a share by 10 to 60% of itself, and typically moves a centre by 0.1 eV, or by 0.3 for an early metal's d and 0.7 for a metal's p."}, "notes": ["Our DFT code projects the states on free atoms' orbitals, made orthogonal by Löwdin's method, and our own script averages over energy, so counts and shares are approximate.", "A shell's centre is the mean energy of the middle 80% of its filled states, over all its element's atoms, and its marks are the means around their 10% and 90% points. Its count includes its share of the bonds, so a formally empty shell has one too.", "Energies are from the Fermi level, and states are counted down to −12 eV, or −17 for Y 4d, Sn 5s, Sn 5p and Se 4p. A shell may have gaps between its marks, so its centre is a mean and needn't be a level. Weight in a distant band can pull a mark far out, and the centre too.", "Densities of states are of both spins, and are converged to about 5%, except beside narrow peaks and in dips. Those at the Fermi level are averaged over about 0.1 eV, so beside a steep edge they take in its tail.", "The rest of the states lies in shells that aren't named, such as most elements' outer s, or in no orbital, as between the atoms. Most metals' empty p shells aren't projected on, so their neighbours' counts and shares take in part of that weight.", "The d shell of Y is wide enough to take in part of the neighbours' states, so its weight in the filled states and at the Fermi level can be too high.", "These states are calculated without spin–orbit coupling, which would split Se 4p and Sn 5p."], "caution": "The crystal's structure or ground state is in some doubt; see the notes after the results.", "structure": {"cell": {"a": 17.942, "b": 4.091, "c": 7.96, "beta": 100.83}, "sites": [["Ag", "2a", 0, 0, 0], ["Ag", "4i", 0.3262, 0, 0.6657], ["Y", "4i", 0.334, 0, 0.1665], ["Sn", "2c", 0, 0, 0.5], ["Se", "4i", 0.1627, 0, 0.5796], ["Se", "4i", 0.1706, 0, 0.0862], ["Se", "4i", 0.4992, 0, 0.2438]], "relaxed_in": "r²SCAN", "starting_structure": "a calculated one from the Alexandria database"}, "values": {"filled_shells": {"Ag 4d": {"electrons_per_atom": 9.9, "centre_eV": -3.61, "lower_mark_eV": -4.5, "upper_mark_eV": -2.0}, "Y 4d": {"electrons_per_atom": 1.8, "centre_eV": null, "lower_mark_eV": null, "upper_mark_eV": -1.2}, "Sn 5s": {"electrons_per_atom": 1.7, "centre_eV": -6.29, "lower_mark_eV": -10.1, "upper_mark_eV": -0.8}, "Sn 5p": {"electrons_per_atom": 1.8, "centre_eV": null, "lower_mark_eV": null, "upper_mark_eV": -1.6}, "Se 4p": {"electrons_per_atom": 4.7, "centre_eV": -2.91, "lower_mark_eV": -4.8, "upper_mark_eV": -1.0}}, "states_at_the_fermi_level_per_eV_per_atom": 0.19, "mean_states_per_eV_per_atom_in_ranges_from_the_fermi_level": {"−1.5 to 0 eV": 0.53, "−0.3 to 0 eV": 0.22, "0 to 0.3 eV": 0.16, "0 to 1.5 eV": 0.056}, "shares_at_the_fermi_level_percent": {"Se 4p": 51, "Sn 5s": 22, "Y 4d": 9, "Ag 4d": 8, "Sn 5p": 2, "the rest": 8}, "states_at_the_fermi_level_per_eV_per_atom_of_its_element": {"Ag 4d": 0.061, "Y 4d": 0.11, "Sn 5s": 0.49, "Sn 5p": 0.037, "Se 4p": 0.2}}, "ground_state": {"method": "r²SCAN", "program": "our DFT code", "energy_above_hull_meV_per_atom": 47, "magnetic_order": "none"}, "notes_on_the_results": {"notes": ["Part of Y 4d lies far down, among the s bands, which pull its lower mark down to −11.9 eV, and can pull its centre too, which comes out at −3.85 eV, so neither is given as a value.", "Part of Sn 5p lies far down, among the s bands, which pull its lower mark down to −13.1 eV, and can pull its centre too, which comes out at −4.94 eV, so neither is given as a value.", "Within 1.5 eV of the Fermi level the density of states, per eV and atom and averaged over about 0.1 eV, is highest (0.97) at −1.05 eV. Unaveraged, it is under 0.002, as in a gap or a very light band, from about +0.87 to +1.67 eV.", "The remaining notes are on the crystal's structure and ground state.", "The crystal's relaxation moved far from the starting structure.", "The ground state's Fermi level lies about 0.8 eV below a gap of about 0.8 eV, with 1 hole between them for every 12 atoms."]}, "run_times": {"this_property": ["Our DFT code, r²SCAN single point with density of states (12 atoms, 405 k-points, 2,601-point k-mesh for the density of states): 2.8 min on 16 vCPUs (Intel Xeon)."]}}